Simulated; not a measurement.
{"formula": "Ga", "space_group": "Cmcm", "property": "optical response and colour of a metal", "method": {"name": "r²SCAN", "program": "dft", "known_error": "In our tests on 21 metals, its reflectance near 633 nm missed the measured one by 4 percentage points in the median, but by 19 to 28 in copper, TiN and AuAl₂, and in an earlier test by 38 in VN."}, "notes": ["The spectrum is that of independent particles, without local fields or spin–orbit coupling. The free electrons' damping isn't calculated, but taken as 0.1 eV. The transitions between bands are smeared by 0.1 eV, and their lifetimes, which would smooth peaks and dips, are left out.", "A reflectance is a flat surface's at normal incidence, and the colour is that of its mirror reflection in daylight. They and ε are means over polarisations. The film is free-standing and has that mean ε, and the sunlight is AM1.5G. The sphere is far smaller than the wavelength, and a value for a range is a mean over photon energy. The dip is the lowest clear local minimum from 390 to 750 nm, and its place is only rough.", "The lowest plasmon is taken as the first energy at which ε₁ rises through zero with an ε₂ under 2, or under 5 if that zero is sharp. The strongest peak of energy loss can lie far higher. Over 8 eV ε₁ often grazes zero, so the plasmon can be many eV wide, and another zero could have counted. Its energy hasn't been tested against measurement.", "The remaining notes are on the crystal's structure and ground state.", "A real form can lie above another if it is made at high pressure or temperature. DFT can also misrank two forms, as r²SCAN puts rutile above anatase, and hcp Co above bcc."], "caution": "The crystal's structure or ground state is in some doubt; see the notes after the results.", "structure": {"cell": {"a": 2.74, "b": 7.944, "c": 3.332}, "sites": [["Ga", "4c", 0, 0.1338, 0.25]], "relaxed_in": "r²SCAN", "starting_structure": "a measured one from the Crystallography Open Database"}, "values": {"unscreened_plasma_energy_of_free_electrons_eV": 10.65, "least_unscreened_plasma_energy_over_polarisations_eV": 9.62, "polarisation_of_plasmon_and_onset": "along c", "lowest_plasmon_eV": 13.76, "interband_onset_eV": null, "reflectance_percent": {"450 nm": 85, "550 nm": 83, "633 nm": 80, "650 nm": 79}, "permittivity_at_633_nm": {"ε1": -35, "ε2": 47}, "dip_in_reflectance": {"wavelength_nm": 690, "reflectance_percent": 78}, "interband_ε2": {"0.5 eV": 20, "0.75 eV": 33, "1 eV": 55, "1.25 eV": 41, "1.5 eV": 40, "2 eV": 43, "3 eV": 12, "5 eV": 1.6}, "plasmonic_quality_−ε1/ε2_at_633_nm": 0.74, "colour_CIELAB": {"L*": 93, "a*": -1, "b*": -2, "C*": 2}, "sunlight_absorbed_by_an_opaque_piece_percent": 16, "daylight_through_a_10_nm_film_percent": 7, "width_of_hyperbolic_range_eV": 0.0, "absorption_of_a_small_sphere_in_water_um2_per_um3": {"400 to 700 nm": 4.1, "700 to 1350 nm": 1.7}, "mean_interband_ε2_from_800_to_2500_nm": 40}, "ground_state": {"method": "r²SCAN", "program": "dft", "energy_above_hull_meV_per_atom": 81, "magnetic_order": "none"}, "notes_on_the_results": {"notes": ["The free electrons' plasma energy is 10.65 eV (9.6 along a, 10.0 along b and 12.1 along c). The plasmon is given for light polarised along c, where the crystal conducts best. With the transitions between bands, the lowest plasmon lies at 13.76 eV, where that polarisation's ε₁ rises through zero and ε₂, with the free electrons' part, is 0.11.", "Up to 8 eV, the mean ε₂ of the transitions between bands has local peaks of 55 at 1.0 eV and 47 at 1.9 eV. For light polarised along c, the ε₂ of the transitions between bands is already over 1 at 0.3 eV, the lowest energy that is looked at, so no onset is given. A clear window, in which it stays under 1 just above the plasmon, is looked for only where the plasmon lies under 5 eV.", "At 633 nm, depending on the polarisation, it reflects 81% along a, 77% along b and 82% along c, a contrast of 5 points.", "The absorption of a small sphere of it in water has no strong, clear peak between 0.5 and 5 eV, but rises to 27 μm² per μm³ by 5 eV. The sphere's plasmon needs ε₁ near −3.5 and a small ε₂.", "The remaining notes are on the crystal's structure and ground state.", "The crystal's relaxation began in space group C2/c with 2 atoms in the primitive cell, and ended within 0.03 Å of the higher symmetry of space group Cmcm.", "Another structure of this formula, a measured one (COD 9008085) in space group Cmce, lies 80 meV per atom below the crystal."]}, "run_times": {"this_property": ["r²SCAN single point with independent-particle optics (2 atoms, 1,728 k-points, 12 empty bands): 1.8 min on 4 vCPUs (AMD EPYC)."]}}